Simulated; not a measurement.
{"formula": "K2PbBi2O6", "space_group": "C2/m", "property": "refractive index and optical absorption", "method": {"name": "r²SCAN by independent particles, moved to HSE06's gap, without excitons, local fields, phonons or spin–orbit coupling", "program": "dft", "known_error": "In our tests on 54 crystals with direct gaps over 1.2 eV, it missed the refractive index measured below the gap by 3% on average, while Abbe numbers were about a quarter too high, and absorption near the edge was often only half the measured."}, "notes": ["If p, d or f levels of Pb and Bi form a band edge, spin–orbit coupling mixes them, which can brighten a weak or forbidden transition, though not one that parity forbids, and can shrink the spread between polarisations.", "The onsets share the error of HSE06's gap. In our tests on 56 compounds of Tl, Pb or Bi, HSE06 without spin–orbit coupling missed the measured gap by 0.5 eV on average, and was usually too wide.", "Coordinates of k are in the reciprocal axes of the conventional cell.", "The remaining notes are on the crystal's structure and ground state.", "The gap in r²SCAN is typically 20 to 30% too narrow, by our tests.", "With spin–orbit coupling a gap in r²SCAN is usually too narrow, so it needn't be nearer the real one than the gap without."], "caution": "Some of these results are doubtful; see the notes after them.", "values": {"refractive_index_at_long_wavelengths": 2.09, "electronic_permittivity": 4.37, "refractive_index_at_589_nm": 2.19, "refractive_index_at_589_nm_by_polarisation": {"nearly perpendicular to the ab plane": 2.03, "along b": 2.22, "at 5° from a": 2.32}, "birefringence_at_long_wavelengths": 0.245, "birefringence_at_589_nm": 0.295, "abbe_number": null, "onset_of_direct_absorption_at_1_per_μm_eV": 3.15, "onset_above_band_gap_eV": 0.6, "onset_of_direct_absorption_at_10_per_μm_eV": 3.24, "direct_absorption_at_589_nm_per_μm": 0, "efficiency_of_an_ideal_solar_cell_0.5_μm_thick_by_direct_absorption_percent": 3.0}, "structure": {"cell": {"a": 6.212, "b": 10.482, "c": 6.633, "beta": 106.47}, "sites": [["K", "4g", 0, 0.1691, 0], ["Pb", "2c", 0, 0, 0.5], ["Bi", "4h", 0, 0.3306, 0.5], ["O", "4i", 0.2033, 0, 0.3017], ["O", "8j", 0.207, 0.1726, 0.6779]], "relaxed_in": "r²SCAN", "starting_structure": "a calculated one from the Alexandria database"}, "ground_state": {"method": "r²SCAN", "program": "dft", "energy_above_hull_meV_per_atom": 84, "magnetic_order": "none"}, "notes_on_the_results": {"notes": ["Every transition is moved up by 0.67 eV, which makes the least direct gap 2.55 eV, as in HSE06. That is also its band gap.", "The transition across r²SCAN's least direct gap, at the zone-boundary point k = (0, 0, 0.5), is forbidden or nearly so: its Kane energy 2|p|²/m is under 0.01 eV. The first transition at that point whose mean Kane energy is 1 eV or more lies 1.53 eV higher.", "Direct absorption that is under 1 per μm, but can still matter in a thick piece, begins at the least direct gap of 2.55 eV.", "Some polarisation reaches 1 per μm at 3.13 eV, and at 3.51 eV all of them do, a spread of 0.38 eV. The first polarisation lies nearly perpendicular to the bc plane and the last along b, 90° apart.", "Up to 10 eV, the mean ε₂, smoothed by 0.1 eV, has 7 peaks, of which the lowest in energy and the most prominent are 1.3 at 3.3 eV, 4.0 at 4.7 eV, 6.1 at 5.6 eV and 6.8 at 6.5 eV.", "The mean index rises by 0.0950 from 656 to 486 nm, for an Abbe number of 12.6, which doesn't count, since the crystal absorbs at or near those wavelengths.", "Sunlight (AM1.5G) offers 5.6 mA/cm² above the band gap of 2.55 eV, of which a film 500 nm thick on a mirror, with no reflection at its front, absorbs 1.5. With only the radiative loss of a perfect absorber with that gap, a film's efficiency would be 3.0%.", "Spin–orbit coupling, which is left out, narrows the least direct gap by 0.24 eV, and may move the onsets by as much."]}, "run_times": {"this_property": ["HSE06 single point with band energies (11 atoms, 45 k-points, bands at 5 k-points): 19 s on 16 vCPUs (Intel Xeon).", "r²SCAN single point with independent-particle optics (11 atoms, 96 k-points, 48-point k-mesh for the optics, 90 bands, k·p interpolation between the k-points): 53 s on 4 vCPUs (Intel Xeon).", "r²SCAN single point with independent-particle optics (11 atoms, 96 k-points, 1 k-point for the optics, 18 empty bands): 16 s on 4 vCPUs (Intel Xeon).", "Together these used 9.7 vCPU-minutes."]}}